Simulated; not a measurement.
{"material": "amorphous Al₂SiO₅", "defect": "Cr in place of Si", "method": "These results are calculated by density functional theory, in the hybrid HSE06 unless a key names another functional. The film is modelled by 6 periodic cells, with no surface, which were chosen from 8 for a low energy, a wide gap and few dangling bonds. First the learned potential PET-MAD-S 1.6 quenched them from the melt at about 70 K/ps, with springs to keep hot anions from pairing. r²SCAN then aged each by keeping whichever of over 100 local disturbances lowered it, and r²SCAN+rVV10 relaxed it to zero stress. Plain r²SCAN then relaxed its atoms once more. Each site is a random Si atom of a cell. The film only relaxes about the defect, and isn't melted or annealed with it, so an impurity that was there during growth may be bonded otherwise. Our plane-wave PAW DFT code relaxed each charge at fixed volume and spin, first in r²SCAN (500 eV) from distorted starts and from the neighbouring charges' structures, and then in HSE06 (450 eV) from the best of those, at the k-point (¼, ¼, ¼), with Γ too for the band edges. Spin–orbit coupling and zero-point motion are left out. Charged cells have Kumagai and Oba's correction, and vertical levels that of Gake et al., both in our own code, with the film's dielectric constants from perturbation theory in r²SCAN, at Γ in one to three of its cells.", "known_error": "In our tests, mostly on vacancies, H and main-group guests in oxides and nitrides, a site's thermodynamic level in HSE06 moved by 0.05 eV in VASP at the same structures (root mean square), by 0.2 in a cell four times as large, and by 0.2 with 60% more starts, which moved a mean of six sites by 0.1. Most hardly moved, and a few by 1 eV or more. Those starts moved HSE06's vertical levels by 0.4 eV, and formation energies in both HSE06 and r²SCAN by 0.2, apart from two sites in Si₃N₄. Where we compared them, HSE06's gaps of such cells lay from about 1.5 eV under measured ones (SiO₂ and AlN) to about 1 over (Nb₂O₅), so whether a level near an edge is in a real film's gap isn't settled.", "check_against_measurements": "In HSE06, eleven vertical levels in amorphous oxides were 0.9 eV from measured absorption, photoemission and detrapping energies (root mean square), which misses our bar of 0.6, though an absorption also has the attraction that these leave out. The error in a change was 1.2 eV, against 2.1 for predicting none. HSE06's thermodynamic levels in two silicate glasses failed against redox potentials in melts: under 80% of pairs were in order, and changes were worse than predicting none. A melt compensates each charge and these cells don't, and the errors follow the defect's charge, by about 1 eV for each unit.", "warnings": ["Some of these results are doubtful; see the notes after them."], "definitions": "A level is the Fermi level at which two relaxed charges are equal in energy, whatever barrier lies between them. A vertical level keeps the atoms of its first charge, and has no attraction between electron and hole. Each method's edges are its own highest filled and lowest empty levels of the same cell with nothing added. They can be tail states, and they and the film's own traps can lie on the miscoordinated atoms that a fast quench leaves. U is the level at which a charge gains an electron less that at which it loses one. It is given only at sites where every carrier is on or beside the defect, and the spin on the Cr changes in both steps with no bond between anions made or broken, so its mean needn't be the difference of the mean levels. A carrier counts as spread if under about half of it lies in a sphere of 15 atoms' volume. So small a cell can't hold a shallow, hydrogen-like state. A state with no unpaired electron is spin-restricted. Each method has its own state of each charge, which is the lowest that it found, except that one with a spread carrier has to be 0.7 eV lower to count, and one with a carrier trapped elsewhere 0.5 eV. Charges that weren't tried can be lower, as the film itself can trap further carriers. A bond is any contact within 0.45 Å of the covalent radii's sum that no third atom bridges at over 80°. Formation energies have the Fermi level at the method's own valence edge, and exchange atoms with bcc Cr and Si. They leave out what the glass itself gained, where undoing the defect shows a gain. If the Cr held all the change, its formal valence would be the charge plus 4. An atom's spin or share is that in its Voronoi cell.", "charges_tried": ["+2", "+1", "0", "−1", "−2"], "site": "4 of 6", "place_angstrom": [5.49, 1.43, 9.61], "bonds_of_the_Si_that_was_there_in_r2scan": "O at 1.60, O at 1.62, O at 1.65, O at 1.70 Å", "the_host_cells_atoms_by_number_of_bonds_in_r2scan": {"Al": {"4": 18, "5": 10}, "O": {"2": 32, "3": 38}, "Si": {"4": 14}}, "structure_before_relaxing_made_from_the_r2scan_host": {"lattice_angstrom": [[10.926, -0.213, -0.21], [-0.213, 11.129, -0.059], [-0.21, -0.06, 11.373]], "positions_angstrom": {"Al1": [10.0, 1.47, 10.23], "Al2": [3.69, 10.87, 7.32], "Al3": [9.95, 1.62, 2.02], "Al4": [9.82, 5.96, 1.42], "Al5": [5.88, 5.99, 9.34], "Al6": [1.77, 3.12, 2.97], "Al7": [2.98, 7.51, 5.76], "Al8": [1.18, 3.18, 8.48], "Al9": [6.6, 6.09, 1.2], "Al10": [0.77, 9.32, 4.86], "Al11": [3.62, 2.87, 5.67], "Al12": [2.98, 0.71, 4.6], "Al13": [1.22, 1.07, 0.78], "Al14": [10.4, 7.32, 9.22], "Al15": [5.35, 3.77, 0.96], "Al16": [4.93, 5.33, 3.99], "Al17": [-0.33, 4.64, 10.4], "Al18": [6.81, 1.08, 1.18], "Al19": [8.68, 5.69, 7.91], "Al20": [7.74, 8.17, 2.34], "Al21": [1.74, 6.27, 3.67], "Al22": [2.37, 0.58, 9.77], "Al23": [8.44, 3.48, 0.31], "Al24": [7.26, 8.4, 8.08], "Al25": [7.61, 3.24, 8.7], "Al26": [5.52, 8.25, 11.41], "Al27": [3.51, 3.66, 9.93], "Al28": [5.66, 2.2, 3.63], "O29": [5.34, 9.38, 4.23], "O30": [8.39, 2.62, 10.13], "O31": [2.82, 9.08, 6.75], "O32": [9.15, 1.38, 6.06], "O33": [2.52, 2.31, 9.28], "O34": [1.54, 7.72, 4.74], "O35": [0.38, 2.98, 6.96], "O36": [2.25, 2.08, 1.72], "O37": [2.45, 2.41, 4.42], "O38": [8.39, 6.2, 6.28], "O39": [10.24, 5.56, 8.85], "O40": [7.21, 1.9, 4.26], "O41": [5.42, 5.12, 2.27], "O42": [2.62, 6.77, 0.73], "O43": [5.22, 10.34, 6.67], "O44": [9.47, 3.7, 5.05], "O45": [3.12, 6.6, 7.2], "O46": [8.81, 3.63, 7.47], "O47": [6.91, 8.36, 6.22], "O48": [1.99, 10.75, 8.23], "O49": [2.98, 0.13, 0.08], "O50": [5.92, 7.44, 8.49], "O51": [1.88, 10.49, 4.3], "O52": [1.28, 4.69, 0.01], "O53": [6.09, 6.08, 5.01], "O54": [2.08, 4.69, 8.91], "O55": [3.59, 1.15, 6.25], "O56": [0.25, 9.55, 6.5], "O57": [8.29, 6.78, 1.36], "O58": [5.67, 6.51, 10.99], "O59": [0.54, 6.9, 2.2], "O60": [9.47, 4.91, 2.76], "O61": [1.68, 9.13, 0.89], "O62": [0.85, 8.37, 8.78], "O63": [3.99, 8.98, 11.11], "O64": [0.04, 0.26, 2.01], "O65": [6.2, 10.88, 2.12], "O66": [6.89, 9.19, 10.92], "O67": [9.0, 0.02, 10.45], "O68": [-0.01, 2.99, 3.23], "O69": [3.73, 9.89, 2.17], "O70": [4.34, 0.44, 9.05], "O71": [3.47, 6.31, 4.38], "O72": [5.65, 2.29, 1.85], "O73": [9.34, 0.54, 3.49], "O74": [4.63, 0.71, 3.82], "O75": [8.29, 2.04, 1.42], "O76": [6.45, 0.58, 10.73], "O77": [9.64, 4.75, 0.12], "O78": [10.66, 2.08, 0.48], "O79": [7.29, 4.99, 8.88], "O80": [7.94, 7.64, 3.97], "O81": [6.95, 4.37, 0.49], "O82": [-0.22, 7.35, 11.19], "O83": [8.76, 7.52, 8.55], "O84": [-0.18, 3.1, 9.56], "O85": [0.68, 0.74, 10.4], "O86": [4.88, 2.62, 10.56], "O87": [8.56, 9.61, 1.85], "O88": [3.31, 4.0, 6.83], "O89": [7.45, 10.6, 5.13], "O90": [3.81, 4.4, 0.23], "O91": [4.84, 3.52, 4.49], "O92": [6.32, 2.11, 8.43], "O93": [10.36, 9.16, 3.6], "O94": [4.47, 4.92, 8.95], "O95": [2.35, 4.79, 2.47], "O96": [0.8, 5.05, 4.48], "O97": [7.27, 10.08, 8.53], "O98": [6.11, 7.85, 1.74], "Si99": [10.36, 4.15, 3.81], "Si100": [7.41, 10.44, 10.08], "Si101": [6.18, 9.73, 5.6], "Si102": [4.96, 10.42, 3.03], "Si103": [7.39, 6.96, 5.29], "Si104": [1.37, 9.35, 7.61], "Si105": [8.31, 0.87, 4.78], "Si106": [9.75, 2.86, 6.38], "Si107": [3.23, 5.19, 7.86], "Si108": [9.76, 10.24, 2.66], "Si109": [2.5, 5.15, 0.87], "Si110": [3.16, 9.81, 0.66], "Si111": [1.21, 7.61, 0.85], "Cr112": [5.49, 1.43, 9.61]}}, "gap_in_hse06_ev": 5.76, "gap_in_r2scan_ev": 4.61, "levels": [{"charges": "+2/+1", "above_valence_edge_in_hse06_ev": -0.24, "below_conduction_edge_in_hse06_ev": 6.0, "above_valence_edge_in_r2scan_ev": -0.62, "notes_on_hse06": ["Here it lies below the valence edge, so charge +2 is at best metastable."]}, {"charges": "+1/0", "above_valence_edge_in_hse06_ev": 0.96, "below_conduction_edge_in_hse06_ev": 4.8, "above_valence_edge_in_r2scan_ev": 0.53}, {"charges": "0/−1", "above_valence_edge_in_hse06_ev": 2.48, "below_conduction_edge_in_hse06_ev": 3.28, "above_valence_edge_in_r2scan_ev": 1.89}, {"charges": "−1/−2", "above_valence_edge_in_hse06_ev": 4.32, "below_conduction_edge_in_hse06_ev": 1.44, "above_valence_edge_in_r2scan_ev": 3.8}], "vertical_levels": [{"from_charge": "+2", "to_charge": "+1", "above_valence_edge_in_hse06_ev": 1.44, "below_conduction_edge_in_hse06_ev": 4.32}, {"from_charge": "+1", "to_charge": "0", "above_valence_edge_in_hse06_ev": 2.53, "below_conduction_edge_in_hse06_ev": 3.23}, {"from_charge": "0", "to_charge": "+1", "above_valence_edge_in_hse06_ev": -0.5, "below_conduction_edge_in_hse06_ev": 6.26, "notes_on_hse06": ["Here it lies within the valence band."]}, {"from_charge": "0", "to_charge": "−1", "above_valence_edge_in_hse06_ev": 4.72, "below_conduction_edge_in_hse06_ev": 1.04}, {"from_charge": "−1", "to_charge": "0", "above_valence_edge_in_hse06_ev": 0.03, "below_conduction_edge_in_hse06_ev": 5.73}, {"from_charge": "−1", "to_charge": "−2", "above_valence_edge_in_hse06_ev": 5.9, "below_conduction_edge_in_hse06_ev": -0.14, "notes_on_hse06": ["Here it lies within the conduction band."]}, {"from_charge": "−2", "to_charge": "−1", "above_valence_edge_in_hse06_ev": 2.75, "below_conduction_edge_in_hse06_ev": 3.01}], "u_by_charge_in_hse06_ev": {"+1": 1.2, "0": 1.52, "−1": 1.84}, "states_in_hse06": [{"charge": "+2", "unpaired_electrons": 0, "formation_energy_in_r2scan_ev": 3.3, "correction_included_in_hse06_ev": 1.02, "bonds_of_the_added_Cr": "O at 1.58, O at 1.58, O at 1.63, O at 1.75 Å", "other_minima": [{"uncorrected_energy_over_this_in_hse06_ev": -0.5, "unpaired_electrons": 2, "carriers": "some trapped elsewhere in the film"}], "unpaired_electrons_tried_in_either_method": [0, 2], "starts": {"HSE06": 2, "r²SCAN": 14}, "largest_force_ev_per_angstrom": 0.017, "relaxed_positions_of_atoms_that_moved_over_0.15_angstrom": {"Al2": [3.61, 10.75, 7.1], "Al8": [1.11, 3.04, 8.36], "Al9": [6.73, 6.17, 1.22], "Al15": [5.5, 3.94, 1.18], "Al17": [-0.17, 4.65, 10.34], "Al22": [2.18, 0.57, 9.81], "Al23": [8.6, 3.52, 0.4], "Al25": [7.75, 3.33, 8.74], "Al27": [3.09, 3.83, 10.0], "O32": [8.99, 1.43, 6.1], "O35": [0.32, 2.84, 6.87], "O41": [5.53, 5.25, 2.36], "O49": [3.1, 0.13, -0.04], "O52": [1.72, 4.55, -0.35], "O54": [1.99, 4.56, 8.56], "O61": [1.75, 9.13, 0.76], "O70": [4.55, 0.43, 8.83], "O77": [9.88, 4.73, 0.13], "O81": [7.08, 4.41, 0.58], "O86": [4.88, 2.57, 10.22], "O88": [3.8, 3.99, 6.83], "O90": [3.98, 4.3, 0.32], "O92": [6.56, 2.03, 8.33], "O94": [4.28, 5.02, 9.13], "Si109": [2.65, 5.1, 0.86], "Cr112": [5.62, 1.38, 9.5]}}, {"charge": "+1", "unpaired_electrons": 1, "carriers": "on or beside the defect", "lowest_of_the_charges_tried_at_fermi_levels": "below 0.96 eV", "formation_energy_in_r2scan_ev": 2.69, "correction_included_in_hse06_ev": 0.3, "bonds_of_the_added_Cr": "O at 1.62, O at 1.66, O at 1.70, O at 1.81 Å", "atoms_with_most_spin": [{"atom": "Cr112", "spin": 1.0}], "other_minima": [{"uncorrected_energy_over_this_in_hse06_ev": 0.33, "unpaired_electrons": 3, "carriers": "some trapped elsewhere in the film"}], "unpaired_electrons_tried_in_either_method": [1, 3], "starts": {"HSE06": 2, "r²SCAN": 18}, "largest_force_ev_per_angstrom": 0.047, "relaxed_positions_of_atoms_that_moved_over_0.15_angstrom": {"Al2": [3.56, 10.74, 7.16], "Al4": [9.9, 6.03, 1.32], "Al13": [1.09, 1.18, 0.87], "Al15": [5.36, 3.89, 1.12], "Al22": [2.21, 0.54, 9.83], "O42": [2.66, 6.71, 0.56], "O44": [9.56, 3.87, 5.07], "O51": [1.94, 10.37, 4.42], "O59": [0.7, 6.92, 2.2], "O60": [9.61, 5.07, 2.74], "O61": [1.75, 9.11, 0.75], "O70": [4.44, 0.33, 8.89], "O86": [4.97, 2.53, 10.33], "O92": [6.47, 2.1, 8.21], "O95": [2.48, 4.82, 2.41], "O96": [0.98, 4.86, 4.31], "Cr112": [5.63, 1.29, 9.38]}}, {"charge": "0", "unpaired_electrons": 2, "carriers": "on or beside the defect", "lowest_of_the_charges_tried_at_fermi_levels": "above 0.96 eV and below 2.48 eV", "formation_energy_in_r2scan_ev": 3.22, "bonds_of_the_added_Cr": "O at 1.70, O at 1.73, O at 1.80, O at 1.84 Å", "atoms_with_most_spin": [{"atom": "Cr112", "spin": 1.86}], "unpaired_electrons_tried_in_either_method": [0, 2, 4], "starts": {"HSE06": 1, "r²SCAN": 18}, "largest_force_ev_per_angstrom": 0.027, "relaxed_positions_of_atoms_that_moved_over_0.15_angstrom": {"O76": [6.53, 0.48, 10.85], "O92": [6.33, 2.19, 8.27]}}, {"charge": "−1", "unpaired_electrons": 3, "carriers": "on or beside the defect", "lowest_of_the_charges_tried_at_fermi_levels": "above 2.48 eV and below 4.32 eV", "formation_energy_in_r2scan_ev": 5.1, "correction_included_in_hse06_ev": 0.1, "bonds_of_the_added_Cr": "O at 1.87, O at 1.88, O at 1.95, O at 2.08, O at 2.09 Å", "atoms_with_most_spin": [{"atom": "Cr112", "spin": 2.81}], "unpaired_electrons_tried_in_either_method": [1, 3], "starts": {"HSE06": 1, "r²SCAN": 14}, "largest_force_ev_per_angstrom": 0.016, "relaxed_positions_of_atoms_that_moved_over_0.15_angstrom": {"Al1": [10.24, 1.24, 10.19], "Al4": [9.77, 5.84, 1.26], "Al5": [5.75, 6.12, 9.34], "Al10": [0.92, 9.42, 4.89], "Al11": [4.59, 2.8, 6.45], "Al12": [3.06, 0.99, 4.81], "Al16": [4.95, 5.26, 4.13], "Al22": [2.6, 0.53, 9.77], "Al23": [8.16, 3.41, 0.05], "Al24": [7.2, 8.51, 8.15], "Al25": [7.28, 3.48, 8.32], "O30": [7.54, 2.64, 9.84], "O34": [1.68, 7.83, 4.6], "O36": [2.31, 2.22, 1.58], "O37": [2.62, 2.55, 4.35], "O45": [2.86, 6.51, 7.18], "O50": [5.81, 7.61, 8.57], "O51": [2.0, 10.7, 4.61], "O52": [1.11, 4.74, 0.02], "O54": [1.94, 4.61, 8.89], "O55": [3.8, 1.2, 6.42], "O56": [0.32, 9.41, 6.53], "O60": [9.47, 4.79, 2.6], "O66": [7.02, 9.08, 10.94], "O75": [8.29, 2.04, 1.26], "O76": [6.49, 0.42, 10.95], "O77": [9.44, 4.62, -0.09], "O79": [7.15, 5.19, 8.69], "O84": [-0.33, 2.98, 9.5], "O85": [0.84, 0.62, 10.39], "O91": [5.13, 3.5, 4.81], "O92": [5.85, 2.64, 7.74], "O93": [10.51, 9.3, 3.64], "O94": [4.32, 5.05, 9.02], "O96": [0.68, 5.19, 4.48], "O97": [7.18, 10.2, 8.64], "Cr112": [5.79, 1.53, 9.5]}}, {"charge": "−2", "unpaired_electrons": 4, "carriers": "on or beside the defect", "lowest_of_the_charges_tried_at_fermi_levels": "above 4.32 eV", "formation_energy_in_r2scan_ev": 8.9, "correction_included_in_hse06_ev": 0.72, "bonds_of_the_added_Cr": "O at 1.97, O at 2.03, O at 2.15, O at 2.15, O at 2.21 Å", "atoms_with_most_spin": [{"atom": "Cr112", "spin": 3.69}], "unpaired_electrons_tried_in_either_method": [0, 2, 4], "starts": {"HSE06": 1, "r²SCAN": 21}, "largest_force_ev_per_angstrom": 0.016, "relaxed_positions_of_atoms_that_moved_over_0.15_angstrom": {"Al1": [10.2, 1.27, 10.16], "Al4": [9.75, 5.83, 1.33], "Al5": [5.7, 6.07, 9.34], "Al10": [0.91, 9.42, 4.86], "Al11": [4.59, 2.81, 6.46], "Al12": [3.05, 1.0, 4.81], "Al16": [4.94, 5.26, 4.13], "Al22": [2.59, 0.57, 9.73], "Al23": [8.19, 3.42, 0.06], "Al24": [7.16, 8.47, 8.17], "Al25": [7.3, 3.45, 8.33], "Al27": [3.67, 3.56, 10.09], "O30": [7.67, 2.64, 9.84], "O34": [1.67, 7.82, 4.61], "O36": [2.29, 2.23, 1.55], "O37": [2.58, 2.55, 4.33], "O50": [5.77, 7.57, 8.58], "O51": [1.99, 10.71, 4.59], "O54": [1.72, 4.77, 8.68], "O55": [3.78, 1.21, 6.41], "O66": [7.06, 9.0, 10.89], "O74": [4.68, 0.73, 3.96], "O76": [6.55, 0.33, 10.99], "O77": [9.49, 4.63, -0.03], "O79": [7.11, 5.17, 8.68], "O81": [6.9, 4.42, 0.63], "O84": [-0.32, 3.01, 9.49], "O85": [0.84, 0.69, 10.35], "O86": [4.99, 2.75, 10.81], "O91": [5.11, 3.5, 4.8], "O92": [5.9, 2.66, 7.65], "O93": [10.54, 9.27, 3.56], "O94": [4.25, 5.0, 9.08], "O96": [0.67, 5.2, 4.5], "Si107": [3.07, 5.13, 7.87], "Cr112": [5.9, 1.4, 9.4]}}], "notes_on_the_results": {"warnings": ["HSE06 often shares a hole between two O in silica, as at five of our six sites of Al there, where spin resonance finds it on one."]}}